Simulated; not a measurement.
{"step": "HCOOH* → HCOO* + H*", "covered_by": "chd*, 2 in the cell, or 1.2 a nm²", "abbreviations": {"chd": "1,3-cyclohexadiene, C6H8"}, "face": "Ru(10-15)", "about": "Part of a network of reactions for the thermal atomic layer deposition of Ru on itself. The slab was cut from the crystal at rev-vdW-DF2's lattice (a = 2.711, c = 4.276 Å), and is 7.2 Å thick, with its lowest 50% of atoms held. It has narrow (0001) terraces, between steps of both close-packed sorts. In rev-vdW-DF2's tests of this slab with Cl, CO and an adatom, a finer k-mesh than the energies' moved an energy of adsorption by up to 0.01 eV (0.6%), a wider cell (where the site was the same) by 0.01 eV (0.6%), and more held layers by 0.13 eV (7.0%), where the percentages are of those energies' mean size.", "method": "Plane-wave PAW DFT in our DFT code. rev-vdW-DF2 made the structures and vibrations, from starts that learned potentials proposed, and r²SCAN+rVV10, optB88-vdW and RPBE are single points on those structures. optB88-vdW is close kin to rev-vdW-DF2, so their agreement shows little. RPBE has no dispersion, so it binds large fragments too weakly, to the slab and to each other. A star marks what is adsorbed. Energies are electronic, with no zero-point energy unless they say so. PET-MAD ran with D3 dispersion. The slab is Ru100, with its lowest 50 atoms held, in a cell of 1.69 nm² by 25 Å, with a dipole correction. Its k-mesh is 2×2 shifted for structures and 2×2 shifted for energies, which are extrapolated from a Gaussian smearing of 0.2 eV. Each energy had a search for lower electronic states. rev-vdW-DF2's also tested for a magnet, and the other methods have spin only where it found one. In a bond or a structure the slab's atoms are marked (s) and the layer's (l), and z is from the slab's highest atom under the layer alone. Atoms count as bonded within 1.22 times the sum of their covalent radii plus 0.1 Å, and hollows of different stacking aren't told apart. Wavenumbers are with the slab held still, so by the reduced mass the stretch of a bond to one of its atoms is too low, by up to about half where that atom is much the lighter. The layer is held still too, so the stretch of a heavy atom's bond to one of its light atoms can be several times too low. The layer's copies are spectators, and whatever the equation names is added to them. Every structure has that same count, which stay whole on the slab but are arranged anew, and its energy is taken against the layer alone, as its own search arranged it, which needn't be the lowest way. What is added can squeeze the spectators into the rest of a small cell, which can cost more than on a wide face at this coverage. Only a metal atom that is added, bare or in a complex, may bond to spectators, and not if one of its ligands is their like. Any other bond to one counts as another species, and so as another step. Whether such a layer would form, or last at a process's temperature, isn't tested here. Each reactant and product is at its lowest found, in a cell of its own with the whole layer.", "the_layer_alone_in_rev-vdW-DF2": {"copies_by_their_bonds": {"C to 1 Ru (×4)": 2}}, "search": "The learned potential PET-MAD began 18 scans and 40 guesses with the bonds half made, tried tops in 112 further arrangements of the spectators, and refined the lowest. DFT tried 3 of its lowest paths, and a lower one may exist. Moves between sites, of the spectators too, are taken to be faster than the step.", "known_errors": ["Against 15 barriers of small molecules on Ru, Rh, Ir and NiAl, derived from measurements (three are those of functionals that match molecular beams, one of them RPBE), the mean absolute error was 0.41 eV (46% of the mean size) in rev-vdW-DF2, 0.50 (55%) in r²SCAN+rVV10, 0.35 (39%) in optB88-vdW and 0.16 (18%) in RPBE. On average rev-vdW-DF2 put the 7 from the gas 0.56 eV (77%) too low, the 5 splittings on the surface 0.29 eV (31%) too low and the 3 recombinations 0.28 eV (22%) too high. In rev-vdW-DF2, 29 differences between them of over 0.2 eV (0.87 on average) were 58% off, and 86% had the right sign. So rev-vdW-DF2 missed our pass mark (0.2 eV and 25%, with differences under 50% off and 85% right in sign). RPBE met it. Trends between faces are barely tested. No measured case had a halogen, a precursor or a large ligand, or was on Mo or a silicide.", "That check is of clean faces. Among spectators only two values were checked, water's binding among O on Ru and CO's barrier to burning among O on Rh (with 0.44 of a layer, against the measured 0.5), and the mean absolute error was 0.18 eV (20% of the mean size) in rev-vdW-DF2, 0.33 (37%) in r²SCAN+rVV10, 0.18 (21%) in optB88-vdW and 0.27 (30%) in RPBE. These are too few for a pass.", "A lower arrangement may exist. A fragment that is no step's reactant has seldom had such a start.", "Of 161 random states and tops on covered faces, a search twice as long from another seed found one lower by over 0.1 eV for 29 (18%), by 1.12 eV at most, and only a higher one for 25. It found one for 1 of the 2 that had none.", "In 14 random cases with no spin in the narrower cells, VASP's r²SCAN+rVV10 gave the saddles' heights over their two ends within 0.008 eV of this program's on average (1.0% of their mean size), and 0.04 eV at worst."], "outcome": "The top is a saddle that was converged on DFT's forces, with a negative curvature along its mode. DFT relaxations from its two sides gave the structures before and after it. Those could stop at 0.05 eV/Å, so either may be a shelf and no true minimum.", "top_above_the_reactants_eV": {"covered": {"rev-vdW-DF2": 0.32, "r²SCAN+rVV10": 0.42, "optB88-vdW": 0.31, "RPBE": 0.14, "range": "0.28 eV, 94% of their mean size (0.11 eV without RPBE)"}, "clean": {"rev-vdW-DF2": 0.47, "r²SCAN+rVV10": 0.6, "optB88-vdW": 0.44, "RPBE": 0.38}}, "top_above_the_free_molecule_eV": {"covered": {"rev-vdW-DF2": -0.8, "r²SCAN+rVV10": -0.94, "optB88-vdW": -0.83, "RPBE": -0.16, "range": "0.78 eV, 114% of their mean size (0.14 eV without RPBE)", "signs": "agree"}, "clean": {"rev-vdW-DF2": -0.83, "r²SCAN+rVV10": -1.0, "optB88-vdW": -0.85, "RPBE": -0.14}}, "top_above_the_products_eV": {"covered": {"rev-vdW-DF2": 1.59, "r²SCAN+rVV10": 1.76, "optB88-vdW": 1.6, "RPBE": 1.48, "range": "0.28 eV, 17% of their mean size (0.17 eV without RPBE)"}, "clean": {"rev-vdW-DF2": 1.73, "r²SCAN+rVV10": 1.92, "optB88-vdW": 1.74, "RPBE": 1.72}}, "reaction_energy_eV": {"covered": {"rev-vdW-DF2": -1.27, "r²SCAN+rVV10": -1.34, "optB88-vdW": -1.29, "RPBE": -1.34, "range": "0.07 eV, 5% of their mean size (0.07 eV without RPBE)", "signs": "agree"}, "clean": {"rev-vdW-DF2": -1.26, "r²SCAN+rVV10": -1.32, "optB88-vdW": -1.31, "RPBE": -1.34}}, "rise_of_the_top_from_the_clean_face_eV": {"rev-vdW-DF2": 0.03, "r²SCAN+rVV10": 0.06, "optB88-vdW": 0.02, "RPBE": -0.02, "range": "0.08 eV, of values near zero (0.04 eV without RPBE)", "signs": "too near zero to tell"}, "rates": {"about": "By transition-state theory, at kT/h over the highest in free energy of the top and the two sides, with no tunnelling, diffusion or count of equivalent paths. Where two fragments meet, a constant is per site, and is to be multiplied by both coverages. The adsorbate's atoms vibrate harmonically on a rigid slab, with imaginary modes and those under 50 cm⁻¹ raised to that, which understates the entropy of what is loosely bound. They leave out the layer's own vibrations and the entropy of its arrangements.", "°C": [200, 300, 400], "forward": {"rev-vdW-DF2_zero_point_change_to_the_top_eV": -0.18, "rev-vdW-DF2_prefactor_over_the_top_at_300_°C_per_s": "2.8e+13", "log10_rate_constant_per_s": {"rev-vdW-DF2": [11.9, 12.2, 12.5], "r²SCAN+rVV10": [10.8, 11.3, 11.7], "optB88-vdW": [11.9, 12.3, 12.5], "RPBE": [13.0, 13.1, 13.1], "range": [2.2, 1.8, 1.4], "range_without_RPBE": [1.1, 1.0, 0.8]}}, "backward": {"rev-vdW-DF2_zero_point_change_to_the_top_eV": -0.08, "rev-vdW-DF2_prefactor_over_the_top_at_300_°C_per_s": "3.1e+13", "log10_rate_constant_per_s": {"rev-vdW-DF2": [-2.6, 0.3, 2.3], "r²SCAN+rVV10": [-4.5, -1.3, 1.0], "optB88-vdW": [-2.8, 0.1, 2.2], "RPBE": [-2.3, 0.5, 2.4], "range": [2.2, 1.8, 1.4], "range_without_RPBE": [1.9, 1.6, 1.3]}}, "from_the_gas": {"about": "Of an ideal gas that is trapped at every collision, and then either leaves or takes this step, on 15 sites a nm². It assumes a free way to where the path begins, which may be a ready hole in the layer, so the real chance may be orders of magnitude lower.", "collisions_per_site_and_s_at_10_Pa": [12000.0, 11000.0, 10000.0], "log10_chance_per_collision_if_the_way_in_is_free": {"rev-vdW-DF2": [0.0, 0.0, 0.0], "r²SCAN+rVV10": [0.0, 0.0, 0.0], "optB88-vdW": [0.0, 0.0, 0.0], "RPBE": [-1.1, -1.4, -1.7], "range": [1.1, 1.4, 1.7], "range_without_RPBE": [0.0, 0.0, 0.0]}}}, "in_rev-vdW-DF2": {"apart": {"HCOOH*": "O to 1 Ru (×2); C to 1 Ru", "H*": "H to 3 Ru", "HCOO*": "O to 1 Ru (×2)"}, "along_the_path": {"before": {"eV_against_the_top_on_the_structures_mesh": -0.19, "parting_O4–H5_Å": 1.03, "bonded": "O to 1 Ru"}, "top": {"eV_against_the_top_on_the_structures_mesh": 0.0, "parting_O4–H5_Å": 1.36, "bonded": "O to 1 Ru"}, "after": {"eV_against_the_top_on_the_structures_mesh": -0.72, "parting_O4–H5_Å": 3.05, "bonded": "O to 2 Ru; H to 3 Ru"}}, "at_the_top": {"bonds_to_the_slab_Å": {"O1–Ru(s)": [2.1]}, "own_bonds_Å": {"O1–C2": 1.27, "C2–H3": 1.11, "C2–O4": 1.27}, "bader_charge_e": -0.41, "bader_charges_e": {"O1": -1.13, "C2": 1.57, "H3": 0.07, "O4": -1.08, "H5": 0.16}, "work_function_eV": {"the_layer_alone": 4.21, "with_it": 4.14}, "wavenumbers_cm-1": "1058i 54 65 94 232 288 318 603 670 882 967 1295 1319 1543 2926", "to_the_nearest_spectators_Å": ["O4–H(l) 3.14", "O1–H(l) 3.49"], "structure_Å": "O1 0.00 0.00 2.14; C2 1.00 -0.29 2.87; H3 0.87 -0.11 3.95; O4 2.11 -0.76 2.49; H5 2.03 -0.96 1.15; Ru(s) 0.00 -0.21 0.05; H(l) 3.19 2.16 2.87; H(l) -3.31 -1.09 2.33"}}, "notes": ["Some of the clean face's values are from a cell of another width."], "doubts": ["The barrier to getting through the layer from the gas has no estimate here, and may be what limits this step.", "Some of these results are doubtful; see the notes after them."], "notes_on_the_results": {"doubts": ["In rev-vdW-DF2 1 of 5 starts of HCOOH* on the clean face didn't stay as they were. The lowest of those became COOH* + H*, 0.36 eV below the given state, which may be short-lived."]}, "run_times": ["a search for a fragment's layers with the learned potential PET-MAD (198 atoms): 7,000 s on 16 vCPUs (AMD EPYC).", "anneals by molecular dynamics, and relaxations with a learned potential, and not DFT (128 atoms): 88 s on one shared H100.", "relaxations with a learned potential, and not DFT (128 atoms): 2 s on one shared H100.", "rev-vdW-DF2 relaxation of a slab in our DFT code, 4 runs (128 atoms): 254 to 761 s each on 16 vCPUs (AMD EPYC).", "rev-vdW-DF2 single point on a slab in our DFT code, with a search for lower electronic states, 3 runs (128 to 133 atoms): 129 to 730 s each on 16 vCPUs (AMD EPYC, Intel Xeon).", "a search for a fragment's poses with the learned potential PET-MAD (105 atoms): 786 s on 16 vCPUs (AMD EPYC).", "a search for a step's saddles with the learned potential PET-MAD, 2 runs (105 to 133 atoms): 2,265 to 3,435 s each on 16 vCPUs (Intel Xeon).", "a search for a fragment's poses among spectators with the learned potential PET-MAD (133 atoms): 583 s on 16 vCPUs (Intel Xeon).", "rev-vdW-DF2 search for a saddle and its ends in our DFT code, with the learned potential PET-MAD choosing the steps (133 atoms): 2,725 s on 16 vCPUs (AMD EPYC).", "r²SCAN+rVV10 single point on a slab in our DFT code, with a search for lower electronic states, 2 runs (128 to 133 atoms): 284 to 776 s each on 16 vCPUs (AMD EPYC, Intel Xeon).", "optB88-vdW single point on a slab in our DFT code, with a search for lower electronic states, 2 runs (128 to 133 atoms): 104 to 176 s each on 16 vCPUs (AMD EPYC, Intel Xeon).", "RPBE single point on a slab in our DFT code, with a search for lower electronic states, 2 runs (128 to 133 atoms): 56 to 68 s each on 16 vCPUs (AMD EPYC).", "rev-vdW-DF2 force constants of an adsorbate by finite differences in our DFT code (133 atoms): 1,185 s on 16 vCPUs (AMD EPYC)."]}